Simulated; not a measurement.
{"material": "amorphous SiO₂/largely crystalline HfO₂ with an oxide layer of 75% Al and 25% Li", "family": "dipole layers between amorphous silica and largely crystalline hafnia", "design": {"dopant": "Al", "codopant": "Li", "share": 25}, "added_cations_1e14_per_cm2": {"Al": 5.44, "Li": 1.81}, "method": "Learned potentials made this structure. NEP89 quenched the two films, and PET-MAD relaxed them, and then, with every mass set to 25 u, melted the middle of the stack at 5000 K, held it at 3200 K for 4.5 ps, cooled it to 1400 K in 9 ps and then to 100 K, and relaxed it. r²SCAN at 500 eV (PAW, Γ point, dipole correction) then relaxed it for up to 12 steps, towards 0.12 eV/Å. Atoms tagged 0 stayed where the potentials put them, and those tagged 2 moved as one body. The undoped stacks' and crystalline oxides' values were calculated beforehand in the DFT code, with the same PAW files. A threshold shift is the vacuum step of a blank, which is the same stack with a layer of HfO₂, less this stack's.", "check_against_measurements": "This method missed its check: for six elements, differences between mean shifts were 0.32 V off, where 0.25 was allowed and predicting no change gives 0.44. That supports a large change's direction, and not its size. The other quantities are unchecked. Measured with Al alone, in other stacks: +40 mV for each 10¹⁴/cm² (Suarez-Segovia et al., IEEE Electron Device Letters), and +0.12 V for 0.56 nm of its oxide (Zheng et al., IEEE Transactions on Electron Devices, 2022). No measured shift was compared for Li.", "limits": "There is no silicon channel, gate metal or fixed charge, and the layer was put at the interface by hand. The potentials have no explicit long-range electrostatics. PET-MAD's energies favour large dipoles more than r²SCAN's do, so it probably exaggerates differences between layers. The slab's free faces can set its gap. The melt's height is fixed by an assumed volume for each oxide, which the added thickness mostly repeats.", "note": "This is one small glass. Its step scatters from glass to glass by 0.6 to 1.2 V, depending on the layer, so only the mean of many is a prediction. A state's shares are as the DFT code divides it among the atoms, and another division would give other shares.", "zero_of_the_shifts": "The blank only adds HfO₂ to HfO₂, which should shift nothing, yet its vacuum step lies 0.26 ± 0.05 V from that of the stack with no layer, for an unknown cause. So the zero of these shifts is unsure by about that much, and those from the blank were mostly more negative than the measured ones.", "threshold_shift_of_all_cells_V": {"mean": -0.305, "standard_error": 0.081, "cells": 128, "mean_from_the_stack_with_no_layer": -0.041}, "r2SCAN": {"vacuum_step_hafnia_less_silica_eV": -0.354, "slab_gap_eV": 4.337, "highest_filled_state_shares": {"O": 0.95, "Si": 0.0, "Hf": 0.05, "Al": 0.0, "Li": 0.0}, "lowest_empty_state_shares": {"O": 0.4, "Si": 0.01, "Hf": 0.59, "Al": 0.01, "Li": 0.0}, "threshold_shift_V": -0.748, "largest_force_left_eV_per_angstrom": 0.097, "dopants": {"Al": {"effective_coordination_number": 4.54, "oxygen_bond_angstrom": 1.83, "share_of_its_oxygens_on_Si": 0.2, "share_of_its_oxygens_on_Hf": 0.84}, "Li": {"effective_coordination_number": 3.3, "oxygen_bond_angstrom": 2.04, "share_of_its_oxygens_on_Si": 0.71, "share_of_its_oxygens_on_Hf": 0.43}}, "Si_O_Si_bridges": 43, "oxygens_on_one_Si": 10, "O_O_bonds": 0}, "structure_from_the_learned_potentials": {"cell_angstrom": [10.5, 10.5, 28.0], "elements": "O Si O Si O O Si Si O Si O Si O O O O Si O O O O Si Si O O O Si O O O O O Si O O O O Si O O O O Si O O Si Si Si O O O Si O O Si O O O O O O Si Si O O O O O Si Si Si Si O O O O O Hf O Hf O Hf O O O O Hf O O O Hf O O O Hf Hf O O O O O Hf O O O Hf O O O O O Hf Hf Hf Hf Hf Hf O O Hf O O O O Hf Hf O Hf O O Hf O Hf O O O O Hf Hf Hf O O O O Al Al O O Al O O O Al Al Li O Li O O O O Al", "tags": "110001111000001110101000011001101010100010010100000011001001111111111100121211121111221212211211111221221222122112122122212212122222111122121211111111111111111111", "positions_angstrom": [[2.868, 7.988, 10.824], [7.272, 3.786, 10.754], [5.775, 4.204, 5.473], [0.482, 7.724, 6.116], [7.397, 4.171, 7.483], [2.845, 3.682, 9.895], [7.462, 10.066, 11.622], [5.812, 8.239, 13.775], [7.435, 1.068, 12.26], [7.151, 4.893, 6.036], [1.87, 5.605, 8.352], [2.647, 4.184, 8.362], [4.549, 8.046, 6.374], [10.038, 4.964, 7.348], [7.171, 2.67, 9.587], [6.889, 5.188, 10.15], [6.336, 6.606, 9.731], [0.224, 9.252, 5.572], [7.599, 7.617, 9.592], [6.677, 8.81, 7.487], [9.054, 9.716, 11.496], [1.114, 0.074, 6.025], [10.056, 5.0, 5.717], [2.691, 8.866, 8.278], [0.391, 0.531, 7.393], [0.81, 4.249, 11.425], [6.534, 2.178, 13.062], [0.072, 7.45, 7.692], [1.223, 1.496, 5.243], [10.097, 5.906, 9.813], [4.391, 7.727, 13.079], [8.544, 4.627, 5.212], [2.415, 9.228, 9.872], [0.797, 4.043, 5.236], [5.239, 1.489, 13.713], [3.434, 2.932, 5.528], [6.944, 10.032, 10.042], [5.918, 7.465, 7.005], [4.088, 4.281, 7.627], [10.306, 6.548, 5.234], [3.172, 5.577, 11.717], [8.363, 1.619, 7.578], [0.286, 5.98, 8.372], [0.664, 0.944, 11.728], [2.669, 10.062, 6.078], [0.19, 7.202, 13.73], [9.507, 0.617, 8.2], [7.537, 9.067, 8.833], [5.611, 6.534, 8.298], [2.092, 7.518, 6.064], [8.942, 9.605, 8.305], [4.738, 3.371, 6.43], [8.835, 4.059, 11.306], [9.794, 1.071, 9.733], [7.131, 2.637, 7.968], [1.788, 3.089, 7.49], [9.526, 6.949, 14.818], [5.706, 2.26, 7.201], [6.842, 6.506, 6.068], [10.095, 6.38, 12.389], [5.397, 9.266, 15.031], [10.34, 10.408, 10.812], [2.45, 4.172, 11.395], [5.269, 7.017, 10.836], [6.702, 6.951, 14.283], [0.787, 9.342, 10.062], [6.645, 9.08, 12.615], [3.032, 0.1, 10.515], [3.892, 7.07, 11.668], [10.026, 5.249, 11.281], [1.808, 2.898, 5.852], [3.081, 8.616, 6.712], [7.337, 3.126, 14.108], [2.107, 8.89, 22.784], [0.098, 2.693, 17.527], [5.608, 8.888, 22.78], [6.075, 5.822, 16.432], [0.316, 6.432, 18.613], [7.197, 8.279, 16.982], [3.858, 2.49, 22.346], [0.368, 5.086, 17.151], [1.961, 3.759, 17.086], [7.994, 2.969, 18.2], [9.558, 7.626, 17.556], [3.86, 3.96, 20.955], [7.36, 3.959, 20.964], [5.915, 4.688, 14.776], [2.116, 6.447, 22.728], [2.132, 5.152, 19.07], [0.357, 3.963, 20.967], [7.357, 2.486, 22.35], [0.303, 1.706, 14.398], [2.86, 2.079, 15.701], [9.107, 6.446, 22.735], [3.745, 6.373, 18.449], [2.663, 9.309, 17.476], [4.425, 8.168, 17.638], [9.136, 0.258, 18.952], [7.077, 0.152, 17.104], [2.111, 3.639, 22.776], [7.362, 1.234, 20.764], [0.633, 10.252, 14.784], [3.866, 6.488, 20.77], [0.35, 1.237, 20.769], [2.552, 0.657, 13.557], [5.61, 5.077, 21.252], [0.355, 9.208, 20.97], [7.361, 6.486, 20.773], [1.646, 4.07, 14.973], [3.856, 9.208, 20.963], [9.106, 3.637, 22.784], [8.005, 6.722, 16.031], [3.999, 0.566, 15.031], [3.859, 7.739, 22.356], [6.356, 4.152, 17.686], [0.357, 7.742, 22.363], [9.108, 5.078, 21.26], [1.979, 7.647, 18.345], [5.609, 1.194, 22.716], [7.358, 7.738, 22.36], [3.857, 1.233, 20.764], [2.482, 9.583, 15.51], [7.36, 9.206, 20.965], [5.609, 6.444, 22.729], [0.667, 1.15, 18.635], [0.356, 2.49, 22.354], [5.348, 5.283, 19.029], [5.609, 10.322, 21.247], [0.36, 6.489, 20.778], [9.106, 8.889, 22.788], [2.106, 10.325, 21.253], [5.605, 3.636, 22.776], [7.073, 1.277, 18.732], [8.244, 4.77, 16.547], [5.476, 0.035, 19.222], [0.622, 10.23, 17.18], [2.106, 1.198, 22.72], [9.106, 10.326, 21.253], [8.883, 9.538, 17.222], [2.111, 5.079, 21.254], [3.134, 5.454, 16.679], [9.104, 1.195, 22.727], [2.633, 2.846, 12.371], [4.173, 5.032, 14.124], [9.396, 4.056, 17.721], [2.679, 5.504, 14.885], [0.39, 8.797, 13.457], [2.344, 10.463, 19.129], [2.419, 1.044, 11.856], [5.43, 2.489, 18.634], [9.307, 5.131, 19.154], [2.516, 2.282, 18.408], [4.056, 1.297, 18.861], [1.892, 2.484, 14.228], [10.185, 2.517, 11.106], [9.26, 9.99, 15.394], [9.087, 2.467, 14.705], [1.644, 6.669, 14.168], [4.284, 0.179, 17.073], [6.218, 3.324, 11.89], [5.501, 3.354, 16.128], [5.724, 9.335, 16.949]]}, "structure_after_r2SCAN": {"cell_angstrom": [10.5, 10.5, 28.0], "elements": "O Si O Si O O Si Si O Si O Si O O O O Si O O O O Si Si O O O Si O O O O O Si O O O O Si O O O O Si O O Si Si Si O O O Si O O Si O O O O O O Si Si O O O O O Si Si Si Si O O O O O Hf O Hf O Hf O O O O Hf O O O Hf O O O Hf Hf O O O O O Hf O O O Hf O O O O O Hf Hf Hf Hf Hf Hf O O Hf O O O O Hf Hf O Hf O O Hf O Hf O O O O Hf Hf Hf O O O O Al Al O O Al O O O Al Al Li O Li O O O O Al", "tags": "110001111000001110101000011001101010100010010100000011001001111111111100121211121111221212211211111221221222122112122122212212122222111122121211111111111111111111", "positions_angstrom": [[2.927, 7.943, 10.802], [7.324, 3.762, 10.742], [5.775, 4.204, 5.473], [0.482, 7.724, 6.116], [7.397, 4.171, 7.483], [2.88, 3.648, 9.865], [7.527, 9.985, 11.579], [5.908, 8.135, 13.71], [7.555, 0.996, 12.188], [7.151, 4.893, 6.036], [1.87, 5.605, 8.352], [2.647, 4.184, 8.362], [4.549, 8.046, 6.374], [10.038, 4.964, 7.348], [7.163, 2.648, 9.581], [6.976, 5.164, 10.113], [6.371, 6.569, 9.718], [0.224, 9.252, 5.572], [7.608, 7.609, 9.573], [6.677, 8.81, 7.487], [9.108, 9.618, 11.422], [1.114, 0.074, 6.025], [10.056, 5.0, 5.717], [2.691, 8.866, 8.278], [0.391, 0.531, 7.393], [0.848, 4.158, 11.396], [6.643, 2.08, 13.004], [0.072, 7.45, 7.692], [1.223, 1.496, 5.243], [10.117, 5.864, 9.813], [4.451, 7.664, 13.049], [8.544, 4.627, 5.212], [2.457, 9.182, 9.867], [0.797, 4.043, 5.236], [5.333, 1.365, 13.566], [3.434, 2.932, 5.528], [6.943, 10.023, 10.026], [5.918, 7.465, 7.005], [4.088, 4.281, 7.627], [10.306, 6.548, 5.234], [3.154, 5.536, 11.687], [8.363, 1.619, 7.578], [0.286, 5.98, 8.372], [0.747, 0.852, 11.694], [2.669, 10.062, 6.078], [0.291, 7.129, 13.677], [9.507, 0.617, 8.2], [7.537, 9.067, 8.833], [5.611, 6.534, 8.298], [2.092, 7.518, 6.064], [8.942, 9.605, 8.305], [4.738, 3.371, 6.43], [8.884, 3.997, 11.284], [9.825, 1.037, 9.735], [7.131, 2.637, 7.968], [1.788, 3.089, 7.49], [9.609, 7.001, 14.767], [5.706, 2.26, 7.201], [6.842, 6.506, 6.068], [10.147, 6.287, 12.382], [5.557, 9.172, 14.932], [10.392, 10.344, 10.777], [2.487, 4.105, 11.373], [5.297, 6.898, 10.834], [6.788, 6.818, 14.168], [0.832, 9.277, 10.031], [6.727, 8.963, 12.528], [3.103, 0.055, 10.444], [3.922, 7.004, 11.658], [10.077, 5.174, 11.268], [1.808, 2.898, 5.852], [3.081, 8.616, 6.712], [7.496, 2.935, 14.064], [2.385, 8.54, 22.551], [0.356, 2.494, 17.371], [5.885, 8.538, 22.547], [6.216, 5.654, 16.307], [0.512, 6.209, 18.4], [7.368, 8.156, 16.958], [4.136, 2.141, 22.113], [0.583, 4.899, 16.927], [2.195, 3.566, 16.964], [8.25, 2.732, 17.9], [9.742, 7.453, 17.442], [4.138, 3.61, 20.722], [7.638, 3.609, 20.731], [6.054, 4.595, 14.594], [2.394, 6.097, 22.496], [2.398, 4.85, 18.839], [0.635, 3.613, 20.734], [7.635, 2.136, 22.118], [0.48, 1.58, 14.301], [3.012, 1.88, 15.622], [9.385, 6.096, 22.502], [4.005, 6.131, 18.27], [2.858, 9.024, 17.284], [4.629, 7.974, 17.544], [9.395, 0.014, 18.726], [7.337, 0.035, 16.874], [2.389, 3.289, 22.543], [7.64, 0.884, 20.532], [0.868, 10.147, 14.664], [4.144, 6.139, 20.537], [0.628, 0.887, 20.536], [2.704, 0.549, 13.464], [5.888, 4.728, 21.019], [0.633, 8.859, 20.737], [7.638, 6.137, 20.54], [1.878, 3.918, 14.848], [4.134, 8.858, 20.73], [9.384, 3.288, 22.551], [8.099, 6.604, 15.966], [4.193, 0.37, 14.929], [4.137, 7.39, 22.124], [6.578, 3.918, 17.462], [0.635, 7.392, 22.131], [9.386, 4.729, 21.027], [2.196, 7.372, 18.158], [5.887, 0.845, 22.483], [7.636, 7.389, 22.127], [4.134, 0.884, 20.531], [2.726, 9.378, 15.328], [7.638, 8.856, 20.733], [5.887, 6.094, 22.497], [0.922, 0.92, 18.433], [0.634, 2.141, 22.121], [5.588, 4.984, 18.83], [5.886, 9.972, 21.014], [0.638, 6.139, 20.545], [9.384, 8.54, 22.555], [2.384, 9.976, 21.02], [5.883, 3.287, 22.544], [7.376, 1.087, 18.532], [8.419, 4.661, 16.419], [5.855, -0.384, 18.923], [0.845, 10.009, 16.945], [2.384, 0.849, 22.488], [9.384, 9.976, 21.021], [9.108, 9.38, 17.0], [2.389, 4.729, 21.021], [3.351, 5.297, 16.507], [9.382, 0.846, 22.494], [2.72, 2.76, 12.297], [4.323, 4.971, 13.956], [9.633, 3.848, 17.465], [2.828, 5.383, 14.764], [0.557, 8.698, 13.336], [2.55, 10.174, 18.918], [2.506, 0.976, 11.788], [5.688, 2.198, 18.451], [9.57, 4.834, 18.947], [2.738, 2.043, 18.286], [4.267, 1.063, 18.633], [2.068, 2.337, 14.154], [10.213, 2.439, 11.266], [9.433, 10.058, 15.209], [9.076, 1.648, 14.679], [1.717, 6.532, 14.122], [4.441, 0.021, 16.994], [6.304, 3.308, 11.91], [5.608, 3.23, 15.929], [5.934, 9.266, 17.167]]}, "run_times": ["melt and quench of 2 cells with the learned potential PET-MAD, 64 runs (162 atoms): 2,732 to 5,122 s each on 4 vCPUs (AMD EPYC, Intel Xeon).", "r²SCAN relaxation, 128 runs (162 atoms): 128 to 1,038 s each on 16 vCPUs (AMD EPYC, Intel Xeon).", "HSE06 single point, 4 runs (162 atoms): 562 to 957 s each on 16 vCPUs (AMD EPYC, Intel Xeon)."]}